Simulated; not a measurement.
{"formula": "ZnV2Te2O10", "space_group": "P-1", "property": "band gap", "method": {"name": "HSE06, without phonons or spin–orbit coupling, but for the values that name the coupling", "program": "dft", "known_error": "In our tests on 25 oxides of early transition metals to which it gave 2 to 4 eV, HSE06 missed the measured gap, mostly an edge of absorption, by 0.4 eV on average, and was usually too wide."}, "notes": ["HSE06's band edges were sought on its k-mesh, at points where the ground state's bands lie at or near their edges, and where its own levels pointed to a narrower gap. So a place that symmetry doesn't fix is usually taken from those bands, and is only rough.", "The change that spin–orbit coupling makes to the gap is from HSE06 made self-consistent with it.", "Coordinates of k are in the reciprocal axes of the conventional cell."], "structure": {"cell": {"a": 4.814, "b": 6.38, "c": 6.542, "alpha": 84.9, "beta": 70.12, "gamma": 72.94}, "sites": [["Zn", "1a", 0, 0, 0], ["V", "2i", 0.3583, 0.8874, 0.3679], ["Te", "2i", 0.2827, 0.4075, 0.2209], ["O", "2i", 0.0471, 0.0265, 0.2917], ["O", "2i", 0.2819, 0.6172, 0.4107], ["O", "2i", 0.2975, 0.6652, 0.9587], ["O", "2i", 0.3493, 0.157, 0.8604], ["O", "2i", 0.4065, 0.1749, 0.4238]], "relaxed_in": "r²SCAN", "starting_structure": "a calculated one from the Open Quantum Materials Database"}, "values": {"band_gap_eV": 3.09, "gap_type": "indirect", "valence_top_at": "zone-boundary point k = (0.5, 0, 0)", "conduction_bottom_at": "zone-boundary point k = (0.5, 0.5, 0)", "least_direct_gap_eV": 3.29, "least_direct_gap_at": "near k = (0.26, 0.04, 0.04)", "band_gap_with_spin_orbit_eV": 3.08, "least_direct_gap_with_spin_orbit_eV": 3.29}, "ground_state": {"method": "r²SCAN", "program": "dft", "energy_above_hull_meV_per_atom": 0, "band_gap_eV": 2.17, "band_gap_with_spin_orbit_eV": 2.16, "magnetic_order": "none"}, "run_times": {"this_property": ["HSE06 single point with band energies, 2 runs (15 atoms): 14 s (24 k-points, bands at 2 k-points) and 31 s (60 k-points, bands at 9 k-points) on 16 vCPUs (AMD EPYC).", "HSE06+SOC single point with band energies (15 atoms, 24 k-points, bands at 2 k-points): 1.8 min on 16 vCPUs (AMD EPYC).", "Together these used 40 vCPU-minutes."]}}